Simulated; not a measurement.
{"molecule": "Al(OMe)", "what": "The cross section and rate for the ionisation of methoxoaluminium by electrons, with its polarisability, in the gas", "formula": "CH3AlO", "ligands": {"OMe": "methoxo"}, "about": "Each species is calculated as one molecule in vacuum, in its lowest form found. Molecules are chosen to fill series, and some have never been made.", "series": ["The ions of M(OMe), in the gas", "The ions of AlX, in the gas", "The ions of AlHₙ(OMe), in the gas", "The ions of AlMeₙ(OMe), in the gas", "The ions of AlClₙ(OMe), in the gas", "The ions of Al(OMe)ₙ, in the gas"], "method": {"structure": "The lowest form found of the neutral, a singlet, from starts that the learned potential OrbMol-v2 proposed. It was relaxed in ωB97X-D3(BJ), in PySCF.", "cross_section": "The binary-encounter-Bethe (BEB) model of Kim and Rudd (Phys. Rev. A 50, 3954), a formula with no fitted constant, on the binding and kinetic energies of Hartree–Fock orbitals from PySCF 2.15.1. Those are in def2-TZVP. The level with the largest share (96%) of the orbital that ωB97X-D3(BJ)'s ion lacks is moved to ωB97M-V's vertical ionisation energy, as is any that lies above that, and the others keep Hartree–Fock's energies, which are often too deep. The rates depend strongly on those levels, so they're rougher than the peak. It's the total over all the ions that a collision gives, but leaves out excitation followed by autoionisation. Orbitals of like energies are listed together. Atoms beyond Ne have that basis uncontracted, and SBKJC core potentials, after Huo and Kim (Chem. Phys. Lett. 319, 576). Ionisation from those cores is left out.", "on_G₀W₀'s_levels": "The same sum, on ωB97X-D3(BJ)'s orbitals in that basis, with their binding energies from PySCF's G₀W₀ (density-fitted, by analytic continuation), and with no level moved. Each estimates a band of the photoelectron spectrum, without spin–orbit coupling, though beyond about 20 eV a real band often breaks up into satellites. Levels that DFT puts deeper than 40 eV only keep DFT's energies, and are marked so. A level's make-up is Löwdin's, in the free atoms' orbitals.", "dipole_and_polarisability": "ωB97M-V without its VV10 term, in PySCF, with all electrons in x2c-TZVPPall and diffuse functions. The polarisability is the electronic part alone, from the dipole in small static fields."}, "checks_against_measurements": ["On 13 measured peak cross sections of main-group molecules (etchants, CO2 and halides of Si, Ga, Ge and Sn), BEB on Hartree–Fock's levels is off by a mean of 1.54 Å² (20.6%), and it misses the limits that were set beforehand (20% in values, 50% in their differences, and 85% of those with the right sign). Its mean signed error is -9.8%, and its largest is 3.71 Å². Its differences between related molecules are 38% off, and 10 of the 11 that are clearly not zero have the right sign. On those 13, BEB on G₀W₀'s levels is off by 22.7%, and misses the limits too. On 7 more (alcohols, oxides of nitrogen and C2H2), which are too few to judge, the two are off by 12.5% and 20.6%, or 16.1% and 19.5% with a rough value for SiMe4.", "The rates, and the cross sections away from the peak, aren't checked.", "On 240 measured photoelectron bands up to 20 eV, of 50 small closed-shell molecules with no metal (matched in order), G₀W₀ is off by a mean of 0.24 eV (1.6%) and at most 1.0 eV, which passes the limit of 3% that was set beforehand. On 58 measured first bands of closed shells, many with heavy atoms, G₀W₀ is off by a mean of 0.15 eV (1.3%) and at most 0.5 eV, which passes the limit of 3% that was set beforehand. Radicals' aren't checked.", "On 16 measured polarisabilities (of hydrides, halides, three metallocenes and OsO4), ωB97M-V is off by a mean of 0.31 Å³ (3.6%), which passes the limit of 6% that was set beforehand, as do its trends. It had no case like this one, so this counts as unchecked."], "vertical_ionisation_energy_eV": {"ωB97M-V": 8.96, "PBE0-D3(BJ)": 8.79, "r²SCAN-D4": 8.61, "B2GP-PLYP-D3(BJ)": 8.74, "CCSD(T)": 8.86}, "Hartree–Fock_orbitals_[binding_eV,kinetic_eV,electrons]": [[8.4, 9.9, 2, "moved to the ionisation energy"], [12.1, 49.5, 4], [16.8, 34.0, 4], [17.7, 46.7, 2], [25.0, 42.4, 2], [35.9, 70.3, 2], [306.7, 436.0, 2], [558.7, 794.3, 2]], "BEB_cross_section_Å²": {"10 eV": 0.318, "12 eV": 0.911, "15 eV": 2.0, "20 eV": 3.6, "30 eV": 5.78, "50 eV": 7.33, "70 eV": 7.54, "100 eV": 7.2, "200 eV": 5.61, "500 eV": 3.26, "1000 eV": 1.97}, "its_peak": {"eV": 67, "Å²": 7.55}, "BEB_rate_coefficient_for_Maxwellian_electrons_m³_per_s": {"kT = 2 eV": {"value": 4.4e-16, "with_the_methods'_highest_and_lowest_ionisation_energies": [4.4e-16, 5.5e-16]}, "kT = 3 eV": {"value": 2.8e-15, "with_the_methods'_highest_and_lowest_ionisation_energies": [2.8e-15, 3.2e-15]}, "kT = 5 eV": {"value": 1.4e-14, "with_the_methods'_highest_and_lowest_ionisation_energies": [1.4e-14, 1.6e-14]}, "kT = 10 eV": {"value": 6.2e-14, "with_the_methods'_highest_and_lowest_ionisation_energies": [6.2e-14, 6.6e-14]}}, "on_G₀W₀'s_levels": {"G₀W₀_levels_[binding_eV,kinetic_eV,electrons,make-up]": [[8.9, 11.7, 2, "77% Al 3s"], [11.0, 51.6, 4, "68% O 2p"], [15.6, 32.7, 4, "49% C 2p, 24% H 1s"], [16.4, 46.9, 2, "53% O 2p, 22% C 2p"], [22.5, 44.3, 2, "36% C 2s, 30% H 1s"], [30.5, 70.5, 2, "66% O 2s"], [280.7, 435.6, 2, "99% C 1s", "DFT's"], [522.4, 793.8, 2, "100% O 1s", "DFT's"]], "BEB_cross_section_Å²": {"10 eV": 0.329, "12 eV": 1.06, "15 eV": 2.22, "20 eV": 4.08, "30 eV": 6.45, "50 eV": 8.12, "70 eV": 8.32, "100 eV": 7.92, "200 eV": 6.14, "500 eV": 3.56, "1000 eV": 2.14}, "its_peak": {"eV": 66, "Å²": 8.33}, "BEB_rate_coefficient_for_Maxwellian_electrons_m³_per_s": {"kT = 2 eV": 4.9e-16, "kT = 3 eV": 3.1e-15, "kT = 5 eV": 1.6e-14, "kT = 10 eV": 7e-14}, "agreement": "Its first level, at 8.88 eV, is 1% below ωB97M-V's vertical ionisation energy. Its peak is 10% above that on Hartree–Fock's levels, and its rate at kT = 3 eV is 12% above theirs."}, "in_ωB97M-V": {"dipole_moment_D": 0.83, "mean_polarisability_Å³": 8.58}, "atoms_in_ωB97X-D3(BJ)_Å": "Al 0.000 0.000 0.000; C -0.204 2.921 -0.929; O -0.117 1.593 -0.508; H -0.951 3.023 -1.724; H -0.495 3.570 -0.096; H 0.761 3.266 -1.315", "run_times": ["ωB97X-D3(BJ) relaxations of a neutral species, with its vibrations, and its single points in four functionals and with spin–orbit coupling, and its ions at that structure, its Hartree–Fock orbitals and its dipole in small fields, in PySCF (6 atoms): 182 s on 4 vCPUs (AMD EPYC).", "ωB97X-D3(BJ) single points of a neutral and its cation, with the neutral's Hartree–Fock orbitals and G0W0 levels, in PySCF (6 atoms): 31 s on 4 vCPUs (Intel Xeon)."]}